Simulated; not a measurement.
{"material": "amorphous SiO₂/largely crystalline HfO₂ with an oxide layer of 50% Gd and 50% Sc, at 3.6×10¹⁴ cations/cm²", "family": "thinner and thicker dipole layers between amorphous silica and largely crystalline hafnia", "design": {"dopant": "Gd", "codopant": "Sc", "share": 50, "cations": 4}, "added_cations_1e14_per_cm2": {"Gd": 1.81, "Sc": 1.81}, "method": "Learned potentials made this structure. NEP89 quenched the two films, and PET-MAD relaxed them, and then, with every mass set to 25 u, melted the middle of the stack at 5000 K, held it at 3200 K for 4.5 ps, cooled it to 1400 K in 9 ps and then to 100 K, and relaxed it. r²SCAN in VASP at 420 eV (PAW, Γ point, dipole correction) then relaxed it for up to 12 steps, towards 0.12 eV/Å. Atoms tagged 0 stayed where the potentials put them, and those tagged 2 moved as one body. A threshold shift is the vacuum step of a blank, which is the same stack with a layer of HfO₂, less this stack's. The learned potential is poor for open 4f shells, so it melted Y in place of Gd, and only the DFT relaxation tells the two apart. There Gd is trivalent, with its 4f electrons held in the core, so their levels are left out of the gap. Our DFT code has no PAW file of Eu, Gd or Yb with 4f in the core, so VASP calculated these cells. The undoped ones are our DFT code's. The blank's layer has as many cations as this one. What HSE06 adds to the blank is taken from a blank with eight. No cell was tested for whether bonds still join the silica to the hafnia.", "check_against_measurements": "At this dose the method failed its check. With La, Al and Y, mean shifts from the blank were 0.165 V off, where predicting no shift gives 0.166, though the three came out in the measured order. From the stack with no layer, which wasn't the check's zero, they were 0.05 V off. The measured values were interpolated or scaled from other doses, and the other elements and quantities are unchecked at this one. Measured with Gd alone, in other stacks: about −0.35 V from a cap of unknown dose, though +0.11 V without the gate's silicon overlayer (Caraveo-Frescas et al., Applied Physics Letters, 2012). Measured with Sc alone, in other stacks: −0.05 V for a whole film of its oxide, with fixed charge taken out (Adachi et al., ECS Transactions 11(4), 157, 2007).", "limits": "There is no silicon channel, gate metal or fixed charge, and the layer was put at the interface by hand. The potentials have no explicit long-range electrostatics. PET-MAD's energies favour large dipoles more than r²SCAN's do, so it probably exaggerates differences between layers. The slab's free faces can set its gap. The melt's height is fixed by an assumed volume for each oxide, which the added thickness mostly repeats.", "note": "This is one small glass. Its step scatters from glass to glass by 0.6 to 1.2 V, depending on the layer, so only the mean of many is a prediction. A state's shares are of its weight inside VASP's PAW spheres, and another division would give other shares.", "zero_of_the_shifts": "The blank only adds HfO₂ to HfO₂, which should shift nothing, yet its vacuum step lies 0.21 ± 0.05 V from that of the stack with no layer, for an unknown cause. So the zero of these shifts is unsure by about that much, and those from the blank were mostly more negative than the measured ones. This layer's mean shift is negative from the blank and positive from the stack with no layer, so the calculation doesn't show which way it moves a threshold.", "threshold_shift_of_all_cells_V": {"mean": -0.132, "standard_error": 0.083, "cells": 128, "mean_from_the_stack_with_no_layer": 0.081}, "r2SCAN": {"vacuum_step_hafnia_less_silica_eV": -2.329, "slab_gap_eV": 4.056, "highest_filled_state_shares": {"O": 0.96, "Si": 0.01, "Hf": 0.0, "Sc": 0.0, "Gd": 0.03}, "lowest_empty_state_shares": {"O": 0.15, "Si": 0.0, "Hf": 0.85, "Sc": 0.0, "Gd": 0.0}, "threshold_shift_V": 0.986, "largest_force_left_eV_per_angstrom": 0.128, "dopants": {"Gd": {"effective_coordination_number": 5.21, "oxygen_bond_angstrom": 2.273, "share_of_its_oxygens_on_Si": 0.5, "share_of_its_oxygens_on_Hf": 0.75}, "Sc": {"effective_coordination_number": 4.95, "oxygen_bond_angstrom": 2.094, "share_of_its_oxygens_on_Si": 0.67, "share_of_its_oxygens_on_Hf": 0.33}}, "Si_O_Si_bridges": 40, "oxygens_on_one_Si": 16, "O_O_bonds": 0}, "structure_from_the_learned_potentials": {"cell_angstrom": [10.5, 10.5, 27.0], "elements": "O O O O O Si Si O Si Si Si O Si Si O O O Si O Si Si O O Si Si Si O O O O O Si O O O O O O O O Si O O O Si O O O O O O O O Si O O O Si Si O Si Si Si O Si O Si O O O O O Hf O O O Hf O Hf O O O O O O O Hf O O O Hf Hf O O O O Hf O O O O O O Hf Hf O Hf O Hf O O Hf O O Hf Hf O O Hf O Hf O Hf O Hf O Hf O O Hf O Hf O O Hf O O O O O O O Hf Hf O O Sc O Gd Gd Sc O O O", "tags": "1010110000001111001011010011000100110011101000010101110010110100101101102112222212121122122122212121111111122221112221122112111222121212212112111111111111", "positions_angstrom": [[7.682, 8.908, 13.962], [6.463, 9.793, 5.03], [8.872, 5.086, 12.132], [7.145, 3.904, 5.411], [1.274, 1.222, 13.857], [9.313, 1.099, 8.786], [5.062, 9.721, 5.868], [4.737, 3.018, 5.954], [2.286, 0.317, 5.948], [1.471, 7.931, 7.216], [6.609, 5.971, 8.303], [3.157, 4.156, 7.684], [1.092, 2.644, 12.919], [9.432, 6.2, 11.06], [1.274, 7.986, 8.838], [0.97, 2.066, 11.437], [5.326, 6.929, 7.928], [5.747, 4.28, 6.146], [2.324, 3.526, 13.556], [3.699, 2.698, 7.144], [1.053, 0.599, 10.657], [4.593, 1.381, 10.964], [3.79, 0.089, 5.312], [4.799, 0.668, 12.434], [8.681, 3.822, 5.979], [6.807, 9.943, 8.297], [10.24, 0.191, 9.793], [2.954, 7.973, 10.832], [4.597, 8.189, 5.758], [6.177, 4.528, 7.696], [0.676, 4.201, 8.323], [3.619, 1.793, 9.752], [8.748, 3.639, 7.598], [8.982, 10.395, 5.091], [0.435, 6.844, 11.122], [6.609, 5.758, 9.898], [1.889, 9.407, 6.659], [8.011, 6.479, 7.582], [9.525, 2.528, 9.579], [7.728, 0.782, 8.703], [2.187, 4.326, 8.952], [4.516, 2.015, 8.362], [3.32, 7.062, 13.165], [9.978, 0.842, 7.307], [9.97, 1.032, 5.691], [5.452, 10.163, 7.407], [8.366, 7.775, 5.268], [2.784, 3.194, 9.97], [2.732, 6.909, 6.964], [1.094, 10.017, 11.877], [0.962, 0.732, 5.083], [5.519, 7.807, 11.952], [2.4, 0.668, 9.745], [1.735, 7.156, 10.151], [9.45, 2.54, 5.332], [2.49, 1.681, 6.821], [6.549, 7.509, 15.988], [7.912, 9.303, 5.609], [0.362, 10.355, 13.291], [6.592, 9.254, 9.723], [9.066, 6.73, 6.323], [7.772, 7.616, 14.886], [4.341, 6.862, 6.619], [4.889, 5.607, 5.714], [3.907, 8.176, 12.134], [9.337, 5.275, 5.641], [9.676, 3.967, 8.861], [3.933, 9.762, 12.513], [0.046, 7.358, 6.653], [2.337, 5.716, 9.727], [9.363, 5.307, 9.694], [7.828, 9.237, 7.243], [9.491, 9.358, 20.43], [9.347, 5.903, 18.303], [1.157, 5.68, 15.009], [0.104, 0.608, 20.151], [6.823, 7.608, 21.521], [5.671, 2.358, 21.96], [4.232, 2.356, 20.441], [2.863, 9.349, 21.903], [3.54, 3.931, 15.923], [0.419, 5.858, 21.966], [9.063, 0.262, 15.934], [5.672, 5.861, 21.96], [6.81, 6.055, 18.022], [1.529, 2.768, 17.013], [6.824, 4.108, 21.526], [2.862, 5.853, 21.914], [7.453, 2.868, 13.976], [0.105, 4.106, 20.154], [9.488, 2.358, 20.433], [7.899, 0.581, 17.581], [2.826, 0.606, 19.955], [5.352, 4.106, 20.145], [2.863, 2.348, 21.919], [3.874, 1.192, 16.069], [9.49, 5.858, 20.429], [6.751, 9.463, 17.989], [0.42, 2.355, 21.97], [6.373, 4.008, 16.721], [9.142, 4.638, 16.056], [3.619, 6.783, 16.004], [8.321, 7.385, 11.312], [2.809, 4.002, 17.867], [0.082, 6.08, 16.591], [5.165, 5.166, 14.445], [3.064, 5.554, 14.386], [5.353, 7.604, 20.135], [4.234, 5.854, 20.44], [2.829, 7.594, 19.955], [8.11, 2.362, 21.898], [8.039, 4.303, 17.805], [6.738, 1.121, 16.045], [4.144, 5.751, 18.236], [1.572, 7.603, 21.54], [1.57, 4.103, 21.546], [8.079, 4.108, 19.941], [9.047, 7.667, 16.037], [5.451, 5.821, 16.442], [8.079, 0.612, 19.941], [6.82, 0.609, 21.524], [9.351, 9.372, 18.191], [3.152, 0.553, 17.813], [8.11, 9.359, 21.891], [8.749, 4.305, 14.051], [3.765, 9.202, 18.207], [7.767, 7.838, 17.874], [2.827, 4.096, 19.962], [0.42, 9.356, 21.968], [4.236, 9.354, 20.432], [1.575, 5.609, 17.877], [1.572, 0.604, 21.542], [1.512, 0.217, 16.808], [0.107, 7.609, 20.146], [2.4, 2.202, 15.336], [5.672, 9.358, 21.954], [8.111, 5.862, 21.893], [1.071, 7.88, 17.028], [8.081, 7.606, 19.939], [8.715, 2.405, 18.186], [0.526, 9.254, 14.431], [5.35, 0.608, 20.139], [0.039, 9.5, 16.357], [2.839, 7.368, 17.788], [4.374, 1.701, 13.58], [7.796, 6.215, 14.096], [7.797, 0.543, 14.239], [3.967, 2.366, 18.398], [5.548, 2.718, 15.145], [6.646, 5.931, 11.96], [7.124, 9.07, 11.582], [9.379, 0.396, 13.048], [10.299, 3.292, 13.542], [6.39, 0.261, 12.568]]}, "structure_after_r2SCAN": {"cell_angstrom": [10.5, 10.5, 27.0], "elements": "O O O O O Si Si O Si Si Si O Si Si O O O Si O Si Si O O Si Si Si O O O O O Si O O O O O O O O Si O O O Si O O O O O O O O Si O O O Si Si O Si Si Si O Si O Si O O O O O Hf O O O Hf O Hf O O O O O O O Hf O O O Hf Hf O O O O Hf O O O O O O Hf Hf O Hf O Hf O O Hf O O Hf Hf O O Hf O Hf O Hf O Hf O Hf O O Hf O Hf O O Hf O O O O O O O Hf Hf O O Sc O Gd Gd Sc O O O", "tags": "1010110000001111001011010011000100110011101000010101110010110100101101102112222212121122122122212121111111122221112221122112111222121212212112111111111111", "positions_angstrom": [[7.74, 8.744, 13.85], [6.463, 9.793, 5.03], [8.878, 4.976, 12.057], [7.145, 3.904, 5.411], [1.303, 1.089, 13.707], [9.291, 1.086, 8.77], [5.062, 9.721, 5.868], [4.737, 3.018, 5.954], [2.286, 0.317, 5.948], [1.471, 7.931, 7.216], [6.609, 5.971, 8.303], [3.157, 4.156, 7.684], [1.126, 2.522, 12.768], [9.413, 6.15, 11.034], [1.258, 7.957, 8.84], [0.993, 1.927, 11.306], [5.326, 6.929, 7.928], [5.747, 4.28, 6.146], [2.369, 3.415, 13.352], [3.699, 2.698, 7.144], [1.066, 0.474, 10.518], [4.541, 1.27, 10.942], [3.79, 0.089, 5.312], [4.749, 0.546, 12.4], [8.681, 3.822, 5.979], [6.807, 9.943, 8.297], [10.208, 0.115, 9.724], [2.958, 7.932, 10.785], [4.597, 8.189, 5.758], [6.177, 4.528, 7.696], [0.676, 4.201, 8.323], [3.602, 1.731, 9.712], [8.748, 3.639, 7.598], [8.982, 10.395, 5.091], [0.42, 6.798, 11.119], [6.61, 5.735, 9.893], [1.889, 9.407, 6.659], [8.011, 6.479, 7.582], [9.53, 2.506, 9.57], [7.701, 0.795, 8.696], [2.185, 4.295, 8.952], [4.516, 2.015, 8.362], [3.359, 6.896, 13.052], [9.978, 0.842, 7.307], [9.97, 1.032, 5.691], [5.452, 10.163, 7.407], [8.366, 7.775, 5.268], [2.783, 3.141, 9.957], [2.732, 6.909, 6.964], [1.158, 9.876, 11.722], [0.962, 0.732, 5.083], [5.526, 7.755, 11.911], [2.409, 0.588, 9.609], [1.716, 7.116, 10.143], [9.45, 2.54, 5.332], [2.49, 1.681, 6.821], [6.616, 7.35, 15.862], [7.912, 9.303, 5.609], [0.43, 10.196, 13.138], [6.6, 9.234, 9.714], [9.066, 6.73, 6.323], [7.845, 7.45, 14.768], [4.341, 6.862, 6.619], [4.889, 5.607, 5.714], [3.914, 8.078, 12.08], [9.337, 5.275, 5.641], [9.677, 3.948, 8.854], [3.896, 9.647, 12.531], [0.046, 7.358, 6.653], [2.33, 5.666, 9.763], [9.353, 5.301, 9.652], [7.828, 9.237, 7.243], [9.582, 9.096, 20.232], [9.444, 5.649, 18.13], [1.252, 5.483, 14.85], [0.195, 0.346, 19.952], [6.914, 7.346, 21.322], [5.763, 2.096, 21.762], [4.323, 2.094, 20.242], [2.954, 9.088, 21.704], [3.696, 3.723, 15.715], [0.51, 5.597, 21.768], [9.185, 0.033, 15.81], [5.763, 5.6, 21.762], [6.923, 5.819, 17.822], [1.738, 2.477, 16.754], [6.915, 3.847, 21.328], [2.953, 5.591, 21.716], [7.566, 2.632, 13.87], [0.196, 3.845, 19.955], [9.58, 2.097, 20.234], [8.047, 0.324, 17.468], [2.917, 0.345, 19.757], [5.443, 3.844, 19.946], [2.954, 2.087, 21.721], [3.982, 0.883, 15.895], [9.581, 5.597, 20.23], [6.879, 9.228, 17.854], [0.511, 2.094, 21.772], [6.484, 3.821, 16.537], [9.254, 4.401, 15.899], [3.723, 6.547, 15.837], [8.312, 7.314, 11.337], [2.937, 3.736, 17.65], [0.197, 5.831, 16.438], [5.26, 5.024, 14.204], [3.139, 5.352, 14.214], [5.444, 7.343, 19.936], [4.326, 5.592, 20.241], [2.92, 7.332, 19.756], [8.202, 2.1, 21.7], [8.147, 4.067, 17.618], [6.864, 0.886, 15.973], [4.253, 5.502, 18.044], [1.663, 7.342, 21.341], [1.661, 3.841, 21.348], [8.171, 3.846, 19.743], [9.141, 7.455, 15.879], [5.561, 5.625, 16.248], [8.17, 0.35, 19.742], [6.911, 0.347, 21.325], [9.459, 9.11, 18.031], [3.251, 0.294, 17.622], [8.202, 9.097, 21.692], [8.79, 4.126, 13.914], [3.85, 8.937, 18.03], [7.868, 7.598, 17.71], [2.918, 3.834, 19.764], [0.512, 9.094, 21.769], [4.328, 9.093, 20.234], [1.689, 5.331, 17.678], [1.663, 0.342, 21.343], [1.571, -0.101, 16.77], [0.199, 7.347, 19.947], [2.624, 1.978, 15.039], [5.763, 9.096, 21.755], [8.203, 5.6, 21.694], [1.162, 7.613, 16.859], [8.173, 7.344, 19.74], [8.837, 2.17, 18.023], [0.63, 9.094, 14.273], [5.441, 0.346, 19.94], [0.14, 9.239, 16.197], [2.93, 7.115, 17.604], [4.234, 1.6, 13.51], [7.843, 6.02, 14.04], [7.911, 0.377, 14.154], [4.08, 2.118, 18.206], [5.686, 2.452, 15.045], [6.545, 5.791, 11.982], [7.159, 8.988, 11.559], [9.432, 0.193, 12.891], [10.335, 3.162, 13.386], [6.336, 0.182, 12.607]]}, "run_times": ["melt and quench of 2 cells with the learned potential PET-MAD, 64 runs (154 atoms): 2,725 to 5,747 s each on 4 vCPUs (AMD EPYC, Intel Xeon).", "r²SCAN relaxation in VASP, 128 runs (154 atoms): 889 to 4,118 s each on 16 vCPUs (AMD EPYC, Intel Xeon).", "HSE06 single point in VASP, 4 runs (154 atoms): 1,072 to 1,148 s each on 16 vCPUs (AMD EPYC, Intel Xeon)."]}